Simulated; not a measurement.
{"formula": "BaFe3Ge2", "space_group": "P6_3/mmc", "property": "orbital make-up of the electronic states", "method": {"name": "r²SCAN, with Löwdin's projections of the states", "program": "our DFT code", "known_error": "In our tests on 61 crystals, our DFT code and VASP agreed within 0.05 eV on a centre and 1 point on a share nine times in ten, but another choice of orbitals often changes a share by 10 to 60% of itself, and typically moves a centre by 0.1 eV, or by 0.3 for an early metal's d and 0.7 for a metal's p."}, "notes": ["Our DFT code projects the states on free atoms' orbitals, made orthogonal by Löwdin's method, and our own script averages over energy, so counts and shares are approximate.", "A shell's centre is the mean energy of the middle 80% of its filled states, over all its element's atoms, and its marks are the means around their 10% and 90% points. Its count includes its share of the bonds, so a formally empty shell has one too.", "Energies are from the Fermi level, and states are counted down to −12 eV, or −17 for Ba 5p, Ge 4s and Ge 4p. A shell may have gaps between its marks, so its centre is a mean and needn't be a level. Weight in a distant band can pull a mark far out, and the centre too.", "Densities of states are of both spins, and are converged to about 5%, except beside narrow peaks and in dips. Those at the Fermi level are averaged over about 0.1 eV, so beside a steep edge they take in its tail.", "The rest of the states lies in shells that aren't named, such as most elements' outer s, or in no orbital, as between the atoms. Most metals' empty p shells aren't projected on, so their neighbours' counts and shares take in part of that weight.", "The empty d shell of Ba is projected on for the shares, and not for the counts.", "The d shell of Ba is wide enough to take in part of the neighbours' states, so its weight at the Fermi level can be too high.", "These states are calculated without spin–orbit coupling, which would split Ba 5p.", "The remaining notes are on the crystal's structure and ground state.", "r²SCAN puts the magnetic metals Cr, Fe and Co too low in energy beside many of their compounds, so one that has been made can seem unstable, most of all where that element is among its competing phases.", "r²SCAN can give a metal moments that are too large, or that the real one lacks, and can choose the wrong order."], "values": {"filled_shells": {"Ba 5p": {"electrons_per_atom": 6.0, "centre_eV": -13.69, "lower_mark_eV": -14.1, "upper_mark_eV": -12.9}, "Fe 3d": {"electrons_per_atom": 6.8, "centre_eV": -2.68, "lower_mark_eV": -4.5, "upper_mark_eV": -0.8}, "Ge 4s": {"electrons_per_atom": 1.6, "centre_eV": -8.8, "lower_mark_eV": -10.3, "upper_mark_eV": -4.2}, "Ge 4p": {"electrons_per_atom": 3.5, "centre_eV": -2.99, "lower_mark_eV": -5.6, "upper_mark_eV": -0.9}}, "states_at_the_fermi_level_per_eV_per_atom": 0.65, "mean_states_per_eV_per_atom_in_ranges_from_the_fermi_level": {"−1.5 to 0 eV": 0.72, "−0.3 to 0 eV": 0.92, "0 to 0.3 eV": 0.58, "0 to 1.5 eV": 0.58}, "shares_at_the_fermi_level_percent": {"Fe 3d": 58, "Ba 5d": 17, "Ge 4p": 15, "Ge 4s": 1, "the rest": 9}, "states_at_the_fermi_level_per_eV_per_atom_of_its_element": {"Ba 5d": 0.67, "Fe 3d": 0.76, "Ge 4s": 0.025, "Ge 4p": 0.3}}, "structure": {"cell": {"a": 4.084, "c": 15.795}, "sites": [["Ba", "2b", 0, 0, 0.25], ["Fe", "2a", 0, 0, 0], ["Fe", "4f", "1/3", "2/3", 0.0576], ["Ge", "4f", "1/3", "2/3", 0.5993]], "relaxed_in": "r²SCAN", "starting_structure": "a calculated one from the Alexandria database"}, "ground_state": {"method": "r²SCAN", "program": "our DFT code", "energy_above_hull_meV_per_atom": 105, "magnetic_order": "antiferromagnetic"}, "notes_on_the_results": {"notes": ["Within 1.5 eV of the Fermi level the density of states, per eV and atom and averaged over about 0.1 eV, is highest (1.16) at the lower end of that range. Within 1.5 eV of the Fermi level it is lowest (0.39) at −0.90 eV."]}, "run_times": {"this_property": ["Our DFT code, r²SCAN single point with density of states, 2 runs (12 atoms, 300 k-points, 1,805-point k-mesh for the density of states, spin-polarised): 60 to 81 s each on 16 vCPUs (AMD EPYC).", "Of these, the runs added for the analysis of the shells (methods run: r²SCAN) used 16 vCPU-minutes.", "Of these, the runs added for the analysis of the Fermi level (methods run: r²SCAN) used 22 vCPU-minutes.", "A calculation may also rest on runs that weren't added for it."]}}